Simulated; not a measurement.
{"molecule": "Ta(O)H(OiPr)2", "what": "How hydridodiisopropoxooxotantalum ionises, takes up an electron and breaks into ions, in the gas", "formula": "C6H15O3Ta", "ligands": {"OiPr": "isopropoxo"}, "about": "Each species is calculated as one molecule in vacuum, in its lowest form found. Molecules are chosen to fill series, and some have never been made.", "method": {"program": "PySCF 2.15.1, with density fitting. Our own code converges most of its orbitals, by direct minimisation, moves the atoms, and does some of its sums in a faster order.", "structures": "Relaxed in ωB97X-D3(BJ) and def2-TZVP (def2-SVP on C and H past 12 atoms), with core potentials beyond Kr, and with diffuse s and p functions for an anion. Differences of its forces gave the harmonic vibrations. Hirshfeld's charges and spins rest on spherical, spin-restricted Hartree–Fock atoms in their ground configurations, with fractional fillings.", "search": "A neutral's shapes, conformers and spins were searched with the learned potential OrbMol-v2, and then with DFT. Each ion was relaxed in its likely spins, first in def2-SVP, from the neutral's structure, from forms that the potential proposed and, with up to 8 atoms, from stretched and bent ones. It's the lowest form that any start reached, even if its bonds changed. Other isomers weren't searched for, and may lie lower.", "energies": "Differences of single points on those structures, with all electrons and scalar relativity (X2C), in x2c-TZVPPall with diffuse s, p and d functions (on H, x2c-TZVPall with a diffuse s). Each electronic state is the lowest found in ωB97X-D3(BJ), and the other methods start from it. Open shells are unrestricted, and so is a singlet where that was found to lower it. The main method is ωB97M-V, whose VV10 term is added after convergence, and B2GP-PLYP is a double hybrid. Each species has the spin that is lowest in ωB97M-V, unless all three other functionals put another lower. PBE0, and r²SCAN more so, tend to spread a hole or an extra electron too widely, which makes such ions too stable. An anion counts only if it holds its electron, in ωB97M-V and at its own structure, since the energy of one that doesn't depends on the basis.", "shared_terms": "Every method's value includes the same spin–orbit shift, from two-component X2C with Boettger's screening, in a split-valence basis, with 30% exact and 70% non-collinear Slater exchange, whose spin part is scaled where a transition metal's spin would otherwise change. In tests that scaling itself lowered a state by up to 0.14 eV (2% of an ionisation energy), and which states had it isn't recorded. The shift can also miss much of a degenerate level's lowering, which matters most in small radicals of heavy metals. Adiabatic values and thresholds are for 0 K, with the same unscaled zero-point energies. Vertical ones have none. An affinity is positive where the anion lies below the neutral.", "neutrals_whose_search_was_refined_in_PBE0-D3(BJ)_in_dft": ["Ta(O)H(OiPr)2", "TaO(OiPr)2", "OiPr"]}, "checks_against_measurements": ["On 24 measured vertical ionisation energies of transition metals' compounds (d⁰ and d¹⁰ halides and oxides, metallocenes and two carbonyls), ωB97M-V is off by a mean of 0.22 eV (2.3%), which passes the limit of 5% that was set beforehand, as do its trends. It had no case like this one, so this counts as unchecked.", "On 23 measured adiabatic ionisation energies of transition metals' compounds (small oxides, carbonyls, Cp compounds and three monofluorides), ωB97M-V is off by a mean of 0.22 eV (2.9%), which passes the limit of 5% that was set beforehand, as do its trends. It had no case like this one, so this counts as unchecked.", "On 36 measured adiabatic electron affinities of transition metals' compounds (mostly oxides and carbonyls, with only two halides), ωB97M-V is off by a mean of 0.20 eV (9.8%), which passes the limit of 12% that was set beforehand, as do its trends. It had no case like this one, so this counts as unchecked.", "On 14 measured vertical detachment energies (two thirds of them of metal halides' closed-shell anions), ωB97M-V is off by a mean of 0.13 eV (2.7%), but that is too few to judge. It gave no value for 1 more. Its mean signed error is -2.0%, and its largest is 0.22 eV. Its differences between related molecules are 17% off, and 5 of the 5 that are clearly not zero have the right sign. The other methods' mean errors are PBE0-D3(BJ) 11.1% on 14, r²SCAN-D4 15.0% on 14, B2GP-PLYP-D3(BJ) 5.4% on 14, CCSD(T) 1.2% on 14.", "On 16 measured thresholds of dissociative ionisation (of halomethanes, three hydrides and three carbonyls), ωB97M-V is off by a mean of 0.25 eV (2.1%), which passes the limit of 3% that was set beforehand, as do its trends. It had no case like this one, so this counts as unchecked.", "Vertical affinities and the other thresholds have no check of their own."], "check_of_the_search": "120 of these molecules, of up to 25 atoms, were drawn at random and calculated again from other starts, with twice the search. Of 63 main-group ones, 59 kept their ionisation energies and adiabatic affinity within 0.05 eV (about 0.5% of an ionisation energy), and in 1 a value changed by over 0.2 eV or only one search found the ion. Of 57 with a transition metal, 54 kept their ionisation energies and adiabatic affinity within 0.05 eV (about 0.5% of an ionisation energy), and in none a value changed by over 0.2 eV or only one search found the ion.", "check_in_a_second_code": "Psi4 1.11 repeated ωB97M-V's single points for 56 small molecules drawn at random, from its own first guess and with no search for the electronic state. Of 99 adiabatic ionisation energies and affinities, 88 agree within 0.02 eV (about 0.2% of an ionisation energy, or 1% of an affinity), and 9 differ by over 0.1 eV. In 8 of those Psi4's total energies are the higher, as they would be if it stopped in a higher state. The median difference is 0.3 meV. ", "doubts": ["Some of these results are doubtful; see the notes after them."], "ionisation": {"vertical_ionisation_energy": {"eV": {"ωB97M-V": 10.44, "PBE0-D3(BJ)": 9.9, "r²SCAN-D4": 9.52, "B2GP-PLYP-D3(BJ)": 10.26}, "agreement": "They agree on its sign, and span 0.92 eV (9% of ωB97M-V's).", "of_which_eV": {"spin–orbit": -0.01}}, "adiabatic_ionisation_energy": {"the_ion_is": "rearranged", "eV": {"ωB97M-V": 7.22, "PBE0-D3(BJ)": 7.15, "r²SCAN-D4": 7.26, "B2GP-PLYP-D3(BJ)": 7.34}, "agreement": "They agree on its sign, and span 0.19 eV (3% of ωB97M-V's).", "of_which_eV": {"zero-point": 0.07, "spin–orbit": 0.01}}, "the_ion's_relaxation_from_the_neutral's_structure_in_ωB97M-V_eV": -3.32, "the_orbital_that_is_emptied_in_ωB97M-V": {"percent_on": {"O 2p": 69, "C 2p": 20, "H 1s": 8}, "rms_radius_Å": 2.5, "without_that_electron_it_is_a": "doublet"}, "notes": ["Ta(O)H(OiPr)2⁺ has 1 new O–H contact at a bonding distance (0.96 Å).", "A spectrum is unlikely to show the adiabatic value, since that form is so unlike the neutral, and a barrier may lie between them.", "In the search's def2-SVP, the lowest form with the neutral's bonds is a doublet 2.6 eV higher, which may not be a minimum."]}, "attachment": {"adiabatic_electron_affinity": {"eV": {"ωB97M-V": -0.03, "PBE0-D3(BJ)": -0.08, "r²SCAN-D4": -0.07, "B2GP-PLYP-D3(BJ)": -0.22}, "agreement": "They leave its sign open, as one is within 0.05 eV of zero, and span 0.19 eV.", "of_which_eV": {"zero-point": 0.09, "spin–orbit": -0.01}}, "anion's_vertical_detachment_energy": {"eV": {"ωB97M-V": 0.93, "PBE0-D3(BJ)": 0.87, "r²SCAN-D4": 0.85, "B2GP-PLYP-D3(BJ)": 0.69}, "agreement": "They agree on its sign, and span 0.24 eV (26% of ωB97M-V's).", "of_which_eV": {"spin–orbit": 0.01}}, "the_extra_electron's_orbital_in_the_relaxed_anion_in_ωB97M-V": {"percent_on": {"Ta 5d": 71, "O 2p": 12, "Ta 6s": 9, "beyond the free atoms' filled and partly filled shells": 5}, "rms_radius_Å": 1.7, "without_that_electron_it_is_a": "singlet"}, "notes": ["At the neutral's structure, Ta(O)H(OiPr)2⁻ isn't bound in these calculations, so no vertical affinity is given.", "In ωB97M-V the anion lies above the neutral and a free electron, so it's at best metastable.", "With its dipole of 2.8 D in ωB97M-V, the neutral may hold an electron very weakly at its own structure, farther out than these bases reach."]}, "breaking": {"a_threshold_is": "The least energy that an electron has to bring, for two parts at rest in their lowest forms. An ion can appear later than that, since no barrier or rate of breaking is calculated, and attachment happens only at the molecule's resonances, which aren't calculated either. A negative threshold means that the step gives out energy. To break a bond into neutrals or an ion pair, an electron usually has to excite the molecule first, which can take several eV more than the energy given. Only the breaks that are listed were calculated, and another, such as one within a ligand or the loss of H2 or HX, may need less.", "breaks": [{"parts": [{"species": "TaH(OiPr)2", "name": "hydridodiisopropoxotantalum", "spins": {"TaH(OiPr)2": "triplet", "TaH(OiPr)2⁺": "doublet", "TaH(OiPr)2⁻": "doublet"}, "in_ωB97M-V_eV": {"adiabatic ionisation energy": 5.9, "adiabatic electron affinity": 0.23}}, {"species": "O", "name": "oxygen atom", "spins": {"O": "triplet", "O⁺": "quartet", "O⁻": "doublet"}, "in_ωB97M-V_eV": {"adiabatic ionisation energy": 13.79, "adiabatic electron affinity": 1.47}}], "thresholds": [{"bond dissociation energy at 0 K": "Ta(O)H(OiPr)2 → TaH(OiPr)2 + O", "eV": {"ωB97M-V": 8.35, "PBE0-D3(BJ)": 8.23, "r²SCAN-D4": 8.53, "B2GP-PLYP-D3(BJ)": 8.61}, "agreement": "They agree on its sign, and span 0.38 eV (5% of ωB97M-V's).", "of_which_eV": {"zero-point": -0.14, "spin–orbit": 0.04}}, {"dissociative ionisation": "e⁻ + Ta(O)H(OiPr)2 → TaH(OiPr)2⁺ + O + 2 e⁻", "eV": {"ωB97M-V": 14.25, "PBE0-D3(BJ)": 14.12, "r²SCAN-D4": 14.37, "B2GP-PLYP-D3(BJ)": 14.38}, "agreement": "They agree on its sign, and span 0.26 eV (2% of ωB97M-V's).", "of_which_eV": {"zero-point": -0.1, "spin–orbit": 0.0}, "dissociation_energy_of_Ta(O)H(OiPr)2⁺_into_these_in_ωB97M-V_eV": 7.03}, {"dissociative ionisation": "e⁻ + Ta(O)H(OiPr)2 → TaH(OiPr)2 + O⁺ + 2 e⁻", "eV": {"ωB97M-V": 22.14, "PBE0-D3(BJ)": 22.06, "r²SCAN-D4": 22.22, "B2GP-PLYP-D3(BJ)": 22.26}, "agreement": "They agree on its sign, and span 0.20 eV (1% of ωB97M-V's).", "of_which_eV": {"zero-point": -0.14, "spin–orbit": 0.04}, "dissociation_energy_of_Ta(O)H(OiPr)2⁺_into_these_in_ωB97M-V_eV": 14.92}, {"dissociative attachment": "e⁻ + Ta(O)H(OiPr)2 → TaH(OiPr)2⁻ + O", "eV": {"ωB97M-V": 8.13, "PBE0-D3(BJ)": 8.06, "r²SCAN-D4": 8.34, "B2GP-PLYP-D3(BJ)": 8.51}, "agreement": "They agree on its sign, and span 0.45 eV (6% of ωB97M-V's).", "of_which_eV": {"zero-point": -0.2, "spin–orbit": 0.04}, "dissociation_energy_of_Ta(O)H(OiPr)2⁻_into_these_in_ωB97M-V_eV": 8.1}, {"dissociative attachment": "e⁻ + Ta(O)H(OiPr)2 → TaH(OiPr)2 + O⁻", "eV": {"ωB97M-V": 6.89, "PBE0-D3(BJ)": 6.86, "r²SCAN-D4": 7.04, "B2GP-PLYP-D3(BJ)": 7.24}, "agreement": "They agree on its sign, and span 0.38 eV (6% of ωB97M-V's).", "of_which_eV": {"zero-point": -0.14, "spin–orbit": 0.04}, "dissociation_energy_of_Ta(O)H(OiPr)2⁻_into_these_in_ωB97M-V_eV": 6.86}, {"ion pair": "e⁻ + Ta(O)H(OiPr)2 → TaH(OiPr)2⁺ + O⁻ + e⁻", "eV": {"ωB97M-V": 12.78, "PBE0-D3(BJ)": 12.76, "r²SCAN-D4": 12.88, "B2GP-PLYP-D3(BJ)": 13.0}, "agreement": "They agree on its sign, and span 0.24 eV (2% of ωB97M-V's).", "of_which_eV": {"zero-point": -0.1, "spin–orbit": 0.0}}]}, {"parts": [{"species": "TaO(OiPr)2", "name": "diisopropoxooxotantalum", "spins": {"TaO(OiPr)2": "doublet", "TaO(OiPr)2⁺": "singlet", "TaO(OiPr)2⁻": "singlet"}, "in_ωB97M-V_eV": {"adiabatic ionisation energy": 7.04, "adiabatic electron affinity": 1.02}}, {"species": "H", "name": "hydrogen atom", "spins": {"H": "doublet", "H⁺": "singlet", "H⁻": "singlet"}, "in_ωB97M-V_eV": {"adiabatic ionisation energy": 13.45, "adiabatic electron affinity": 0.76}}], "thresholds": [{"bond dissociation energy at 0 K": "Ta(O)H(OiPr)2 → TaO(OiPr)2 + H", "eV": {"ωB97M-V": 3.51, "PBE0-D3(BJ)": 3.37, "r²SCAN-D4": 3.41, "B2GP-PLYP-D3(BJ)": 3.45}, "agreement": "They agree on its sign, and span 0.14 eV (4% of ωB97M-V's).", "of_which_eV": {"zero-point": -0.21, "spin–orbit": 0.01}}, {"dissociative ionisation": "e⁻ + Ta(O)H(OiPr)2 → TaO(OiPr)2⁺ + H + 2 e⁻", "eV": {"ωB97M-V": 10.55, "PBE0-D3(BJ)": 10.33, "r²SCAN-D4": 10.34, "B2GP-PLYP-D3(BJ)": 10.31}, "agreement": "They agree on its sign, and span 0.24 eV (2% of ωB97M-V's).", "of_which_eV": {"zero-point": -0.18, "spin–orbit": -0.02}, "dissociation_energy_of_Ta(O)H(OiPr)2⁺_into_these_in_ωB97M-V_eV": 3.33}, {"dissociative ionisation": "e⁻ + Ta(O)H(OiPr)2 → TaO(OiPr)2 + H⁺ + 2 e⁻", "eV": {"ωB97M-V": 16.96, "PBE0-D3(BJ)": 17.01, "r²SCAN-D4": 17.02, "B2GP-PLYP-D3(BJ)": 17.03}, "agreement": "They agree on its sign, and span 0.07 eV (0% of ωB97M-V's).", "of_which_eV": {"zero-point": -0.21, "spin–orbit": 0.01}, "dissociation_energy_of_Ta(O)H(OiPr)2⁺_into_these_in_ωB97M-V_eV": 9.74}, {"dissociative attachment": "e⁻ + Ta(O)H(OiPr)2 → TaO(OiPr)2⁻ + H", "eV": {"ωB97M-V": 2.48, "PBE0-D3(BJ)": 2.49, "r²SCAN-D4": 2.58, "B2GP-PLYP-D3(BJ)": 2.47}, "agreement": "They agree on its sign, and span 0.11 eV (4% of ωB97M-V's).", "of_which_eV": {"zero-point": -0.26, "spin–orbit": 0.03}, "dissociation_energy_of_Ta(O)H(OiPr)2⁻_into_these_in_ωB97M-V_eV": 2.46}, {"dissociative attachment": "e⁻ + Ta(O)H(OiPr)2 → TaO(OiPr)2 + H⁻", "eV": {"ωB97M-V": 2.74, "PBE0-D3(BJ)": 2.79, "r²SCAN-D4": 2.74, "B2GP-PLYP-D3(BJ)": 2.94}, "agreement": "They agree on its sign, and span 0.20 eV (7% of ωB97M-V's).", "of_which_eV": {"zero-point": -0.21, "spin–orbit": 0.01}, "dissociation_energy_of_Ta(O)H(OiPr)2⁻_into_these_in_ωB97M-V_eV": 2.72}, {"ion pair": "e⁻ + Ta(O)H(OiPr)2 → TaO(OiPr)2⁺ + H⁻ + e⁻", "eV": {"ωB97M-V": 9.78, "PBE0-D3(BJ)": 9.74, "r²SCAN-D4": 9.66, "B2GP-PLYP-D3(BJ)": 9.8}, "agreement": "They agree on its sign, and span 0.14 eV (1% of ωB97M-V's).", "of_which_eV": {"zero-point": -0.18, "spin–orbit": -0.02}}]}, {"parts": [{"species": "Ta(O)H(OiPr)", "name": "hydrido(isopropoxo)oxotantalum", "spins": {"Ta(O)H(OiPr)": "doublet", "Ta(O)H(OiPr)⁺": "singlet", "Ta(O)H(OiPr)⁻": "singlet"}, "in_ωB97M-V_eV": {"adiabatic ionisation energy": 7.33, "adiabatic electron affinity": 1.04}}, {"species": "OiPr", "name": "isopropoxyl radical", "spins": {"OiPr": "doublet", "OiPr⁺": "singlet", "OiPr⁻": "singlet"}, "in_ωB97M-V_eV": {"adiabatic ionisation energy, to OiPr⁺ (rearranged)": 5.56, "adiabatic electron affinity": 1.72}, "notes": ["OiPr⁺ has 1 stretched or broken C–H bond (1.89 Å) and 1 new O–H contact at a bonding distance (0.98 Å).", "In the search's def2-SVP, the lowest form with the neutral's bonds is a triplet 4.2 eV higher, which may not be a minimum."]}], "thresholds": [{"bond dissociation energy at 0 K": "Ta(O)H(OiPr)2 → Ta(O)H(OiPr) + OiPr", "eV": {"ωB97M-V": 5.43, "PBE0-D3(BJ)": 5.28, "r²SCAN-D4": 5.3, "B2GP-PLYP-D3(BJ)": 5.58}, "agreement": "They agree on its sign, and span 0.30 eV (6% of ωB97M-V's).", "of_which_eV": {"zero-point": -0.14, "spin–orbit": 0.02}}, {"dissociative ionisation": "e⁻ + Ta(O)H(OiPr)2 → Ta(O)H(OiPr)⁺ + OiPr + 2 e⁻", "eV": {"ωB97M-V": 12.76, "PBE0-D3(BJ)": 12.54, "r²SCAN-D4": 12.54, "B2GP-PLYP-D3(BJ)": 12.73}, "agreement": "They agree on its sign, and span 0.22 eV (2% of ωB97M-V's).", "of_which_eV": {"zero-point": -0.09, "spin–orbit": 0.03}, "dissociation_energy_of_Ta(O)H(OiPr)2⁺_into_these_in_ωB97M-V_eV": 5.54}, {"dissociative ionisation": "e⁻ + Ta(O)H(OiPr)2 → Ta(O)H(OiPr) + OiPr⁺ (rearranged) + 2 e⁻", "eV": {"ωB97M-V": 10.99, "PBE0-D3(BJ)": 10.93, "r²SCAN-D4": 10.98, "B2GP-PLYP-D3(BJ)": 11.18}, "agreement": "They agree on its sign, and span 0.25 eV (2% of ωB97M-V's).", "of_which_eV": {"zero-point": -0.09, "spin–orbit": 0.02}, "dissociation_energy_of_Ta(O)H(OiPr)2⁺_into_these_in_ωB97M-V_eV": 3.77}, {"dissociative attachment": "e⁻ + Ta(O)H(OiPr)2 → Ta(O)H(OiPr)⁻ + OiPr", "eV": {"ωB97M-V": 4.38, "PBE0-D3(BJ)": 4.33, "r²SCAN-D4": 4.33, "B2GP-PLYP-D3(BJ)": 4.59}, "agreement": "They agree on its sign, and span 0.26 eV (6% of ωB97M-V's).", "of_which_eV": {"zero-point": -0.2, "spin–orbit": -0.01}, "dissociation_energy_of_Ta(O)H(OiPr)2⁻_into_these_in_ωB97M-V_eV": 4.36}, {"dissociative attachment": "e⁻ + Ta(O)H(OiPr)2 → Ta(O)H(OiPr) + OiPr⁻", "eV": {"ωB97M-V": 3.7, "PBE0-D3(BJ)": 3.65, "r²SCAN-D4": 3.63, "B2GP-PLYP-D3(BJ)": 3.81}, "agreement": "They agree on its sign, and span 0.18 eV (5% of ωB97M-V's).", "of_which_eV": {"zero-point": -0.19, "spin–orbit": 0.02}, "dissociation_energy_of_Ta(O)H(OiPr)2⁻_into_these_in_ωB97M-V_eV": 3.68}, {"ion pair": "e⁻ + Ta(O)H(OiPr)2 → Ta(O)H(OiPr)⁻ + OiPr⁺ (rearranged) + e⁻", "eV": {"ωB97M-V": 9.95, "PBE0-D3(BJ)": 9.99, "r²SCAN-D4": 10.01, "B2GP-PLYP-D3(BJ)": 10.18}, "agreement": "They agree on its sign, and span 0.23 eV (2% of ωB97M-V's).", "of_which_eV": {"zero-point": -0.14, "spin–orbit": -0.01}}]}], "notes": ["In ωB97M-V the lowest dissociative ionisation here is e⁻ + Ta(O)H(OiPr)2 → TaO(OiPr)2⁺ + H + 2 e⁻, at 10.55 eV. It's the lowest in the other methods too.", "In ωB97M-V the lowest dissociative attachment here is e⁻ + Ta(O)H(OiPr)2 → TaO(OiPr)2⁻ + H, at 2.48 eV. It's the lowest in the other methods too."]}, "structures": [{"species": "Ta(O)H(OiPr)2", "spin": "singlet", "in_ωB97X-D3(BJ)": {"parts": [{"part": "Ta", "count": 1, "Hirshfeld_charge_e": 0.76}, {"part": "O", "count": 1, "distances_Å": {"Ta–O": 1.723}, "Hirshfeld_charge_e": -0.42}, {"part": "H", "count": 1, "distances_Å": {"Ta–H": 1.797}, "Hirshfeld_charge_e": -0.14}, {"part": "OiPr", "count": 2, "distances_Å": {"Ta–O": 1.885}, "Hirshfeld_charge_e": -0.1}], "angles_degrees": {"H–Ta–O": [106, 109], "O–Ta–O": [110, 113]}, "zero_point_energy_eV": 5.661, "atoms_Å": "Ta 0.000 0.000 0.000; O 0.971 -0.767 -1.198; H -0.999 -1.305 0.727; C 3.074 1.833 0.524; C 2.482 0.943 1.609; C 3.180 -0.407 1.711; O 1.090 0.746 1.345; H 4.131 2.058 0.738; H 2.523 2.784 0.461; H 3.020 1.325 -0.453; H 2.536 1.463 2.581; H 2.711 -1.025 2.492; H 3.115 -0.941 0.750; H 4.243 -0.275 1.965; C -1.792 0.759 -3.072; C -1.366 1.842 -2.091; C -0.103 2.573 -2.529; O -1.147 1.264 -0.800; H -0.985 0.017 -3.192; H -2.694 0.243 -2.710; H -2.014 1.195 -4.058; H -2.186 2.570 -1.962; H 0.189 3.324 -1.779; H -0.264 3.087 -3.490; H 0.724 1.856 -2.656"}}, {"species": "Ta(O)H(OiPr)2⁺", "spin": "doublet", "⟨S²⟩_in_ωB97M-V": 0.75, "starts_relaxed": {"by the learned potential": 38, "by DFT": 3}, "in_ωB97X-D3(BJ)": {"parts": [{"part": "Ta", "count": 1, "Hirshfeld_charge_e": 0.95, "Hirshfeld_spin": 0.98}, {"part": "O", "count": 1, "distances_Å": {"Ta–O": 1.848}, "Hirshfeld_charge_e": -0.3, "Hirshfeld_spin": 0.01}, {"part": "H", "count": 1, "distances_Å": {"Ta–H": 2.808}, "Hirshfeld_charge_e": 0.23, "Hirshfeld_spin": 0.0}, {"part": "OiPr", "count": 2, "distances_Å": {"Ta–O": 1.816}, "Hirshfeld_charge_e": 0.06, "Hirshfeld_spin": 0.01}], "angles_degrees": {"H–Ta–O": [1, 121], "O–Ta–O": [118, 121]}, "zero_point_energy_eV": 5.732, "atoms_Å": "Ta 0.000 0.000 0.000; O -0.322 -1.814 0.140; H -0.492 -2.758 0.189; C 3.097 2.399 -0.622; C 2.992 1.261 0.377; C 4.015 0.158 0.182; O 1.662 0.681 0.265; H 4.073 2.896 -0.513; H 2.311 3.150 -0.451; H 3.018 2.020 -1.653; H 3.036 1.649 1.407; H 3.869 -0.651 0.913; H 3.951 -0.258 -0.836; H 5.027 0.566 0.322; C -2.907 1.592 -2.269; C -2.242 2.144 -1.021; C -1.482 3.440 -1.237; O -1.309 1.145 -0.524; H -2.167 1.441 -3.071; H -3.413 0.638 -2.059; H -3.661 2.307 -2.629; H -2.980 2.260 -0.212; H -0.998 3.775 -0.307; H -2.178 4.228 -1.560; H -0.717 3.316 -2.020"}}, {"species": "Ta(O)H(OiPr)2⁻", "spin": "doublet", "⟨S²⟩_in_ωB97M-V": 0.75, "starts_relaxed": {"by the learned potential": 38, "by DFT": 3}, "in_ωB97X-D3(BJ)": {"parts": [{"part": "Ta", "count": 1, "Hirshfeld_charge_e": 0.43, "Hirshfeld_spin": 0.81}, {"part": "O", "count": 1, "distances_Å": {"Ta–O": 1.758}, "Hirshfeld_charge_e": -0.52, "Hirshfeld_spin": 0.01}, {"part": "H", "count": 1, "distances_Å": {"Ta–H": 1.836}, "Hirshfeld_charge_e": -0.22, "Hirshfeld_spin": 0.04}, {"part": "OiPr", "count": 1, "distances_Å": {"Ta–O": 1.982}, "Hirshfeld_charge_e": -0.34, "Hirshfeld_spin": 0.06}, {"part": "OiPr", "count": 1, "distances_Å": {"Ta–O": 2.011}, "Hirshfeld_charge_e": -0.36, "Hirshfeld_spin": 0.08}], "angles_degrees": {"H–Ta–O": [88, 104, 129], "O–Ta–O": [103, 111, 121]}, "zero_point_energy_eV": 5.568, "atoms_Å": "Ta 0.000 0.000 0.000; O 1.076 -0.791 -1.143; H -1.258 -1.278 0.389; C 3.091 1.852 0.217; C 2.384 1.345 1.477; C 3.018 0.049 1.986; O 1.013 1.168 1.240; H 4.164 2.034 0.405; H 2.629 2.792 -0.125; H 2.990 1.103 -0.586; H 2.492 2.117 2.269; H 2.486 -0.306 2.883; H 2.937 -0.731 1.211; H 4.084 0.196 2.237; C -1.718 1.104 -3.028; C -1.506 1.976 -1.788; C -0.229 2.816 -1.915; O -1.495 1.187 -0.631; H -0.878 0.395 -3.127; H -2.645 0.519 -2.922; H -1.783 1.710 -3.949; H -2.364 2.680 -1.711; H -0.067 3.400 -0.995; H -0.286 3.509 -2.773; H 0.645 2.157 -2.059"}}], "notes_on_the_results": {"doubts": ["The singlet of TaH(OiPr)2 lies too close to its triplet to be sure of its spin.", "In the reference determinant of B2GP-PLYP-D3(BJ), TaH(OiPr)2⁻ is a mixture of spins (⟨S²⟩ is 1.47, against 0.75 for a pure doublet), which makes B2GP-PLYP-D3(BJ) less sure."]}, "run_times": ["ωB97X-D3(BJ) relaxations of a neutral species, with its vibrations, and its single points in four functionals and with spin–orbit coupling, and its ions at that structure, its Hartree–Fock orbitals and its dipole in small fields, in PySCF, 3 runs (24 to 25 atoms): 1,541 to 2,610 s each on 16 vCPUs (AMD EPYC).", "search over the ions' shapes, conformers and spins, with the learned potential OrbMol-v2, 5 runs (11 to 25 atoms): 86 to 211 s each on 4 vCPUs (AMD EPYC).", "ωB97X-D3(BJ) relaxations of a cation, with its vibrations, and its single points in four functionals and with spin–orbit coupling, in PySCF, 3 runs (24 to 25 atoms): 1,279 to 1,812 s each on 16 vCPUs (AMD EPYC).", "ωB97X-D3(BJ) relaxations of an anion, with its vibrations, and its single points in four functionals and with spin–orbit coupling, in PySCF, 3 runs (24 to 25 atoms): 1,811 to 2,945 s each on 16 vCPUs (AMD EPYC, Intel Xeon).", "search over shapes, conformers and spins, with the learned potential OrbMol-v2, 2 runs (14 to 24 atoms): 41 to 91 s each on 4 vCPUs (AMD EPYC).", "ωB97X-D3(BJ) relaxations of a neutral species, with its vibrations, and its single points in four functionals and with spin–orbit coupling, and its ions at that structure, its Hartree–Fock orbitals and its dipole in small fields, in PySCF, 3 runs (1 to 11 atoms): 6 to 657 s each on 4 vCPUs (AMD EPYC).", "ωB97X-D3(BJ) relaxations of a cation, with its vibrations, and its single points in four functionals and with spin–orbit coupling, in PySCF, 3 runs (1 to 11 atoms): 4 to 291 s each on 4 vCPUs (AMD EPYC).", "ωB97X-D3(BJ) relaxations of an anion, with its vibrations, and its single points in four functionals and with spin–orbit coupling, in PySCF, 3 runs (1 to 11 atoms): 4 to 451 s each on 4 vCPUs (AMD EPYC).", "ωB97X-D3(BJ) relaxations of a neutral species, with its vibrations, and its single points in four functionals and with spin–orbit coupling, and its ions at that structure, its Hartree–Fock orbitals and its dipole in small fields, in PySCF (14 atoms): 1,248 s on 8 vCPUs (AMD EPYC).", "ωB97X-D3(BJ) relaxations of a cation, with its vibrations, and its single points in four functionals and with spin–orbit coupling, in PySCF (14 atoms): 534 s on 8 vCPUs (Intel Xeon).", "ωB97X-D3(BJ) relaxations of an anion, with its vibrations, and its single points in four functionals and with spin–orbit coupling, in PySCF (14 atoms): 1,411 s on 8 vCPUs (AMD EPYC)."]}